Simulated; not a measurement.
{"formula": "LaYAlGe", "space_group": "Amm2", "property": "magnetic ground state among collinear orders", "method": {"name": "r²SCAN", "program": "dft", "known_error": "On metals with no moment on V to Ni or in an f shell in our tests, it told rightly whether a magnet has a net moment or is an antiferromagnet in 4 of 7, gave moments to 7 of 18 that have no magnetic order, and made weak magnets' moments several times too large. Its competing phases and elements may have used any of our builds. Put on one zero, their energies agreed within 0.13 meV per atom in nine of ten, but about one magnetic run in fifty ended in another state."}, "notes": ["The moments are spins alone, and a site's is that within a sphere whose radius is about 0.4 of its atom's shortest bond.", "The polarisation is averaged over about 0.1 eV."], "caution": "Some of these results are doubtful; see the notes after them.", "values": {"magnetic_order": "ferromagnetic", "kind_of_order_is_decided_in_this_method": false, "net_moment_μB_per_formula_unit": 0.6, "magnetisation_T": 0.067, "site_moments_μB": {"La": 0.1, "Y": 0.12}, "spin_polarisation_at_fermi_level_percent": 19, "list_of_orders": [{"order": "parallel spins", "energy_meV_per_magnetic_atom": 0}, {"order": "no moments", "energy_meV_per_magnetic_atom": 15.1}]}, "structure": {"cell": {"a": 4.103, "b": 4.487, "c": 11.313}, "sites": [["La", "2a", 0, 0, 0], ["Y", "2b", 0.5, 0, 0.2817], ["Al", "2b", 0.5, 0, 0.5783], ["Ge", "2a", 0, 0, 0.7199]], "relaxed_in": "r²SCAN", "starting_structure": "a calculated one from the Alexandria database"}, "ground_state": {"method": "r²SCAN", "program": "dft", "energy_above_hull_meV_per_atom": 60}, "notes_on_the_results": {"notes": ["By their coarse meshes of k-points, the list's energies can be several meV off.", "The magnetic order is undecided, since a rougher run with opposed spins, which are slight within the atomic spheres, ended near or below parallel spins and wasn't followed up. The values are for the lowest of the other states. DFT often gives a metal weak moments that the real one lacks, so this one's may not be real.", "No state is clearly lower than this one, of those found from six collinear starts. The list's distances and energies, per La or Y atom, are from rougher runs with fewer k-points, on the structure relaxed from parallel spins. With the two compared states relaxed and with the full k-points, the best other state lies 14.7 meV per La or Y atom higher. One rougher run, whose opposed spins are slight within the atomic spheres, ended 1.7 meV per La or Y atom below parallel spins, and isn't counted among the other states. So parallel spins may lead by less or not at all."]}}